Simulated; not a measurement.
{"formula": "Ta2Ru5SiB2", "space_group": "P4/mbm", "property": "relaxed structure and formation energy", "method": {"name": "r²SCAN", "program": "dft", "known_error": "On alloys and other crystals with few anions or none in our tests, it missed measured formation enthalpies by 0.05 eV per atom and volumes by 1.5% on average. Its competing phases and elements may have used any of our builds. Put on one zero, their energies agreed within 0.13 meV per atom in nine of ten, but about one magnetic run in fifty ended in another state."}, "notes": ["A learned potential took the relaxation's first steps, and DFT finished it. No distortion of lower symmetry was looked for, except any that an order of spins or orbitals brings, so the crystal may be unstable against one.", "The values with spin–orbit coupling rest on a further run, with no atom moved. All the others leave it out.", "The hull is built from a list of measured and predicted phases of these elements, in the same method. Most of those were relaxed by a learned potential and then loosely by DFT, which in a few left the potential's cell as it was.", "In our tests the cohesive energies of 22 transition metals missed by 0.4 eV per atom on average, and a compound carries its elements' errors in proportion.", "The states at the Fermi level are averaged over about 0.1 eV.", "A label such as Ru1 counts that element's sites, in the structure's order.", "Our list of phases has no other structure of this formula, so none was compared."], "structure": {"cell": {"a": 9.191, "c": 2.951}, "sites": [["Ta", "4g", 0.1766, 0.6766, 0], ["Ru", "2c", 0, 0.5, 0.5], ["Ru", "8j", 0.068, 0.2111, 0.5], ["Si", "2a", 0, 0, 0], ["B", "4g", 0.3751, 0.8751, 0]], "relaxed_in": "r²SCAN", "before_relaxation": {"source": "a calculated one from the Alexandria database", "space_group": "P4/mbm", "cell": {"a": 9.278, "c": 2.961}, "sites": [["Ta", "4g", 0.1768, 0.6768, 0], ["Ru", "2c", 0, 0.5, 0.5], ["Ru", "8j", 0.0675, 0.2109, 0.5], ["Si", "2a", 0, 0, 0], ["B", "4g", 0.3751, 0.8751, 0]]}}, "values": {"formation_energy_eV_per_atom": -0.681, "energy_above_hull_meV_per_atom": 0, "cohesive_energy_eV_per_atom": 7.13, "band_gap_eV": 0.0, "states_at_fermi_level_per_eV_per_atom": 0.29, "unenhanced_sommerfeld_coefficient_mJ_per_K2_per_mol_of_atoms": 0.69, "density_g_per_cm3": 12.21, "volume_Å3_per_atom": 12.47, "magnetic_order": "none", "formation_energy_with_spin_orbit_eV_per_atom": -0.681, "band_gap_with_spin_orbit_eV": 0.0, "states_at_fermi_level_with_spin_orbit_per_eV_per_atom": 0.28, "dimensions_of_bonding": 3, "is_polar": false, "nearest_neighbours_Å": {"Ru–B": 2.17, "Ru–Si": 2.52, "Ta–B": 2.58}, "neighbours": {"Ta": "3 B (1 at 2.58 and 2 at 2.81 Å), 10 Ru (2 at 2.73, 4 at 2.79 and 4 at 2.88 Å) and 2 Ta at 2.95 Å", "Ru1": "4 B at 2.19 Å, 6 Ru (4 at 2.73 and 2 at 2.95 Å) and 4 Ta at 2.73 Å", "Ru2": "2 B at 2.17 Å (86° apart), 2 Si at 2.52 Å, 6 Ru at 2.73 to 2.95 Å and 4 Ta (2 at 2.79 and 2 at 2.88 Å)", "Si": "8 Ru at 2.52 Å [cube]", "B": "6 Ru (4 at 2.17 and 2 at 2.19 Å) and 3 Ta (1 at 2.58 and 2 at 2.81 Å)"}, "shortest_distances_of_other_pairs_Å": {"Si–Si": 2.95, "Ta–Si": 3.39}, "lowest_mixture_of_other_formulas": [{"formula": "Ta3Ru5B2", "space_group": "P4/mbm", "share_of_atoms": 0.667, "formation_energy_eV_per_atom": -0.583, "structure_is_from": "the Materials Project"}, {"formula": "RuSi", "space_group": "P2_13", "share_of_atoms": 0.2, "formation_energy_eV_per_atom": -0.66, "structure_is_from": "the Materials Project"}, {"formula": "RuB", "space_group": "P-6m2", "share_of_atoms": 0.133, "formation_energy_eV_per_atom": -0.356, "structure_is_by_analogy": true}], "energy_above_that_mixture_meV_per_atom": -113}, "notes_on_the_results": {"notes": ["The formation energy is relative to bcc Ta, hcp Ru, diamond Si and α-rhombohedral B.", "The relaxed crystal is itself among the listed phases, one from Alexandria.", "No lower state came from starting with parallel or opposed spins.", "Its electrons could fill whole bands, but these overlap the next by at least 1.09 eV."]}, "run_times": {"relaxation_and_ground_state": ["The learned potential PET-MAD, first guess at the structure, which DFT may not use (20 atoms): 9 s on 4 vCPUs (Intel Xeon).", "r²SCAN single point, 7 runs (20 atoms): from 12 s (144 k-points, light settings) to 22 s (126 k-points, spin-polarised, light settings) on 4 vCPUs (AMD EPYC), summing to 1.9 min.", "r²SCAN single point, 6 runs: from 13 s (20 atoms, 352 k-points) to 31 s (40 atoms, 64 k-points, spin-polarised, light settings) on 16 vCPUs (AMD EPYC), summing to 1.8 min.", "r²SCAN relaxation (20 atoms, 144 k-points, 4 steps): 13 s on 16 vCPUs (AMD EPYC).", "r²SCAN single point with band energies (20 atoms, 162 k-points, bands at 120 k-points): 22 s on 16 vCPUs (AMD EPYC).", "r²SCAN single point with density of states (20 atoms, 108 k-points, 864-point k-mesh for the density of states): 14 s on 16 vCPUs (AMD EPYC).", "r²SCAN+SOC single point with density of states (20 atoms, 108 k-points, 864-point k-mesh for the density of states): 51 s on 16 vCPUs (AMD EPYC).", "Together these used 64 vCPU-minutes."]}}